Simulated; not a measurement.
{"material": "amorphous LaAlO₃", "defect": "Y in place of La", "method": "These results are calculated by density functional theory, in the hybrid HSE06 unless a key names another functional. The film is modelled by 6 periodic cells, with no surface, which were chosen from 8 for a low energy and a wide gap. First the learned potential PET-MAD-S 1.6 quenched them from the melt at about 60 K/ps, with springs to keep hot anions from pairing. r²SCAN then aged each by keeping whichever of over 100 local disturbances lowered it, and r²SCAN+rVV10 relaxed it to zero stress. Plain r²SCAN then relaxed its atoms once more. Each site is a random La atom of a cell. The film only relaxes about the defect, and isn't melted or annealed with it, so an impurity that was there during growth may be bonded otherwise. Our plane-wave PAW DFT code relaxed each charge at fixed volume and spin, first in r²SCAN (500 eV) from distorted starts and from the neighbouring charges' structures, and then in HSE06 (450 eV) from the best of those, at the k-point (¼, ¼, ¼), with Γ too for the band edges. Spin–orbit coupling and zero-point motion are left out. Charged cells have Kumagai and Oba's correction, and vertical levels that of Gake et al., both in our own code, with the film's dielectric constants from perturbation theory in r²SCAN, at Γ in one to three of its cells.", "known_error": "In our tests, mostly on vacancies, H and main-group guests in oxides and nitrides, a site's thermodynamic level in HSE06 moved by 0.05 eV in VASP at the same structures (root mean square), by 0.2 in a cell four times as large, and by 0.2 with 60% more starts, which moved a mean of six sites by 0.1. Most hardly moved, and a few by 1 eV or more. Those starts moved HSE06's vertical levels by 0.4 eV, and formation energies in both HSE06 and r²SCAN by 0.2, apart from two sites in Si₃N₄. Where we compared them, HSE06's gaps of such cells lay from about 1.5 eV under measured ones (SiO₂ and AlN) to about 1 over (Nb₂O₅), so whether a level near an edge is in a real film's gap isn't settled.", "check_against_measurements": "In HSE06, eleven vertical levels in amorphous oxides were 0.9 eV from measured absorption, photoemission and detrapping energies (root mean square), which misses our bar of 0.6, though an absorption also has the attraction that these leave out. The error in a change was 1.2 eV, against 2.1 for predicting none. HSE06's thermodynamic levels in two silicate glasses failed against redox potentials in melts: under 80% of pairs were in order, and changes were worse than predicting none. A melt compensates each charge and these cells don't, and the errors follow the defect's charge, by about 1 eV for each unit.", "definitions": "A level is the Fermi level at which two relaxed charges are equal in energy, whatever barrier lies between them. A vertical level keeps the atoms of its first charge, and has no attraction between electron and hole. Each method's edges are its own highest filled and lowest empty levels of the same cell with nothing added. They can be tail states, and they and the film's own traps can lie on the miscoordinated atoms that a fast quench leaves. U is the level at which a charge gains an electron less that at which it loses one. It is given only at sites where every carrier is on or beside the defect, and the spin on the Y changes in both steps with no bond between anions made or broken, so its mean needn't be the difference of the mean levels. A carrier counts as spread if under about half of it lies in a sphere of 15 atoms' volume. So small a cell can't hold a shallow, hydrogen-like state. A state with no unpaired electron is spin-restricted. Each method has its own state of each charge, which is the lowest that it found, except that one with a spread carrier has to be 0.7 eV lower to count, and one with a carrier trapped elsewhere 0.5 eV. Charges that weren't tried can be lower, as the film itself can trap further carriers. A bond is any contact within 0.45 Å of the covalent radii's sum that no third atom bridges at over 80°. Formation energies have the Fermi level at the method's own valence edge, and exchange atoms with hcp Y and double hcp La. They leave out what the glass itself gained, where undoing the defect shows a gain. If the Y held all the change, its formal valence would be the charge plus 3. An atom's spin or share is that in its Voronoi cell.", "charges_tried": ["+1", "0", "−1"], "site": "1 of 6", "place_angstrom": [1.61, 1.46, 2.86], "bonds_of_the_La_that_was_there_in_r2scan": "O at 2.19, O at 2.46, O at 2.52, O at 2.54, O at 2.66, O at 2.67, O at 2.73, O at 2.79 Å", "the_host_cells_atoms_by_number_of_bonds_in_r2scan": {"Al": {"4": 18, "5": 3}, "La": {"6": 6, "7": 9, "8": 5, "9": 1}, "O": {"3": 19, "4": 42, "5": 2}}, "structure_before_relaxing_made_from_the_r2scan_host": {"lattice_angstrom": [[11.308, -0.097, 0.206], [-0.097, 11.416, 0.007], [0.204, 0.007, 11.607]], "positions_angstrom": {"Al1": [1.47, 2.74, 6.25], "Al2": [2.61, 8.55, 4.9], "Al3": [5.11, 5.37, 9.05], "Al4": [10.72, 0.56, 5.37], "Al5": [3.9, 3.0, 1.41], "Al6": [9.84, 9.94, 7.42], "Al7": [2.59, 4.5, 3.79], "Al8": [10.85, 7.65, 5.43], "Al9": [9.4, 4.23, 0.49], "Al10": [3.88, 0.74, 11.05], "Al11": [4.68, 2.21, 4.29], "Al12": [1.26, 10.45, 0.66], "Al13": [3.54, 9.13, 10.35], "Al14": [1.08, 6.88, 10.67], "Al15": [7.06, 7.38, 7.76], "Al16": [10.46, 9.15, 10.4], "Al17": [0.74, 9.8, 3.15], "Al18": [0.61, 4.41, 1.35], "Al19": [4.67, 7.02, 3.39], "Al20": [3.34, 0.16, 5.91], "Al21": [7.64, 9.97, 2.11], "La22": [6.93, 4.98, 2.39], "La23": [7.05, 3.17, 10.75], "La24": [7.0, 4.27, 6.32], "La25": [4.63, 10.68, 2.52], "La26": [2.09, 5.69, 7.29], "La27": [3.55, 5.96, 0.56], "La28": [10.14, 7.19, 1.77], "La29": [7.06, 10.79, 10.01], "La30": [7.03, 7.64, 11.42], "La31": [4.37, 8.85, 7.37], "La32": [9.77, 5.81, 8.59], "La33": [1.37, 3.31, 9.9], "La34": [1.24, 11.2, 8.58], "La35": [10.24, 0.76, 11.65], "La36": [6.98, 11.3, 6.13], "La37": [7.73, 7.98, 4.71], "La38": [4.73, 2.14, 8.08], "La39": [10.33, 4.53, 4.85], "La40": [9.42, 1.89, 8.11], "La41": [8.16, 1.67, 3.16], "O42": [8.83, -0.09, 1.9], "O43": [5.46, 1.11, 10.31], "O44": [1.05, 4.07, 3.05], "O45": [3.28, 5.95, 3.18], "O46": [8.37, 1.33, 10.23], "O47": [6.22, 4.05, 8.69], "O48": [2.42, 3.74, 0.78], "O49": [3.03, 7.37, 6.08], "O50": [0.83, 0.72, 0.96], "O51": [9.27, 3.98, 6.99], "O52": [4.03, 8.61, 3.82], "O53": [9.3, 4.18, 10.26], "O54": [8.14, 8.28, 2.21], "O55": [8.94, 9.78, 10.97], "O56": [5.25, 9.03, 9.96], "O57": [11.01, 3.25, 0.4], "O58": [10.76, 9.21, 8.68], "O59": [0.01, 11.2, 3.86], "O60": [0.2, 9.25, 1.59], "O61": [5.29, 3.91, 0.98], "O62": [2.28, 4.11, 5.46], "O63": [8.03, 6.43, 6.65], "O64": [5.95, 1.5, 3.35], "O65": [5.06, 2.96, 5.77], "O66": [0.86, 5.82, 9.3], "O67": [6.89, 10.2, 3.76], "O68": [5.47, 5.98, 10.64], "O69": [3.55, 4.52, 8.88], "O70": [0.3, 2.2, 5.05], "O71": [9.04, 0.99, 5.26], "O72": [10.21, 4.85, 2.09], "O73": [9.87, 6.86, 4.19], "O74": [2.8, 9.53, 8.83], "O75": [7.05, 1.78, 7.45], "O76": [2.47, 1.4, 6.81], "O77": [3.68, 3.2, 3.19], "O78": [5.31, 6.98, 1.72], "O79": [2.21, 10.49, 2.44], "O80": [11.23, 1.38, 9.61], "O81": [0.78, 3.56, 7.61], "O82": [0.45, 10.33, 10.75], "O83": [5.43, 6.63, 7.86], "O84": [3.59, 0.8, 4.32], "O85": [8.13, 3.95, 4.2], "O86": [8.21, 5.77, 0.66], "O87": [6.28, 10.05, 0.96], "O88": [6.06, 6.34, 4.24], "O89": [0.99, 5.96, 0.57], "O90": [4.71, 11.34, 6.86], "O91": [3.79, 1.29, 1.13], "O92": [8.23, 3.04, 1.16], "O93": [2.86, 1.42, 9.79], "O94": [11.26, 6.31, 6.47], "O95": [3.17, 10.48, 11.45], "O96": [10.81, 7.54, 10.97], "O97": [0.94, 8.45, 4.29], "O98": [9.76, 8.92, 5.99], "O99": [7.98, 7.35, 9.24], "O100": [2.65, 7.69, 10.85], "O101": [6.69, 8.86, 6.8], "O102": [10.95, -0.05, 6.99], "O103": [2.56, 10.01, 5.87], "O104": [8.41, 10.8, 7.94], "Y105": [1.61, 1.46, 2.86]}}, "gap_in_hse06_ev": 5.22, "gap_in_r2scan_ev": 4.06, "levels": [{"charges": "+1/0", "above_valence_edge_in_hse06_ev": 0.86, "below_conduction_edge_in_hse06_ev": 4.36, "above_valence_edge_in_r2scan_ev": 0.16, "notes_on_hse06": ["Here a carrier lies mainly on the film's atoms beyond the defect's first neighbours at charge +1, in a trap that the film has anyway or that the defect made."]}, {"charges": "0/−1", "above_valence_edge_in_hse06_ev": 4.74, "below_conduction_edge_in_hse06_ev": 0.47, "above_valence_edge_in_r2scan_ev": 3.91, "notes_on_hse06": ["Here a carrier lies mainly on the film's atoms beyond the defect's first neighbours at charge −1, in a trap that the film has anyway or that the defect made."]}], "states_in_hse06": [{"charge": "+1", "unpaired_electrons": 1, "carriers": "some trapped elsewhere in the film", "lowest_of_the_charges_tried_at_fermi_levels": "below 0.86 eV", "formation_energy_in_r2scan_ev": -0.21, "correction_included_in_hse06_ev": 0.02, "bonds_of_the_added_Y": "O at 2.11, O at 2.29, O at 2.34, O at 2.35, O at 2.52, O at 2.66, O at 2.66, O at 2.82 Å", "atoms_with_most_spin": [{"atom": "O53", "spin": 0.74, "from_the_added_atom_angstrom": 6.7, "bonds": "Al at 1.87, La at 2.58, La at 2.62 Å"}, {"atom": "O86", "spin": 0.25, "from_the_added_atom_angstrom": 7.0, "bonds": "Al at 1.90, La at 2.37, La at 2.53, La at 2.73 Å"}], "other_minima": [{"uncorrected_energy_over_this_in_hse06_ev": 0.59, "unpaired_electrons": 1, "carriers": "on or beside the defect"}], "unpaired_electrons_tried_in_either_method": [1], "starts": {"HSE06": 4, "r²SCAN": 9}, "largest_force_ev_per_angstrom": 0.007, "relaxed_positions_of_atoms_that_moved_over_0.15_angstrom": {"Al9": [9.41, 4.23, 0.65], "La32": [9.79, 5.93, 8.41], "O50": [0.8, 0.81, 1.1], "O53": [9.17, 4.41, 10.45], "O64": [5.92, 1.4, 3.47], "Y105": [1.64, 1.34, 2.97]}}, {"charge": "0", "unpaired_electrons": 0, "lowest_of_the_charges_tried_at_fermi_levels": "above 0.86 eV and below 4.74 eV", "formation_energy_in_r2scan_ev": -0.05, "bonds_of_the_added_Y": "O at 2.11, O at 2.30, O at 2.33, O at 2.34, O at 2.51, O at 2.65, O at 2.68, O at 2.83 Å", "unpaired_electrons_tried_in_either_method": [0], "starts": {"HSE06": 1, "r²SCAN": 8}, "largest_force_ev_per_angstrom": 0.059, "relaxed_positions_of_atoms_that_moved_over_0.15_angstrom": {"La35": [10.27, 0.95, 11.71], "O50": [0.8, 0.81, 1.13], "O55": [8.83, 9.61, 11.0], "O82": [0.33, 10.47, 10.85], "Y105": [1.65, 1.33, 2.99]}}, {"charge": "−1", "unpaired_electrons": 1, "carriers": "some trapped elsewhere in the film", "lowest_of_the_charges_tried_at_fermi_levels": "above 4.74 eV", "formation_energy_in_r2scan_ev": 3.86, "correction_included_in_hse06_ev": 0.16, "bonds_of_the_added_Y": "O at 2.11, O at 2.28, O at 2.43, O at 2.44, O at 2.48, O at 2.59, O at 2.86 Å", "atoms_with_most_spin": [{"atom": "La41", "spin": 0.21, "from_the_added_atom_angstrom": 4.6, "bonds": "O at 2.26, O at 2.32, O at 2.38, O at 2.48, O at 2.51, O at 3.15 Å"}, {"atom": "Y105", "spin": 0.16}, {"atom": "La39", "spin": 0.12, "from_the_added_atom_angstrom": 4.2, "bonds": "O at 2.35, O at 2.53, O at 2.57, O at 2.60, O at 2.62, O at 2.75, O at 2.84 Å"}], "unpaired_electrons_tried_in_either_method": [1], "starts": {"HSE06": 2, "r²SCAN": 9}, "largest_force_ev_per_angstrom": 0.015, "relaxed_positions_of_atoms_that_moved_over_0.15_angstrom": {"La35": [10.31, 1.03, 11.79], "La39": [10.33, 4.38, 4.64], "O42": [8.74, -0.09, 1.78], "O50": [0.89, 0.84, 1.03], "O55": [8.79, 9.51, 11.0], "O57": [11.01, 3.39, 0.29], "O64": [5.9, 1.36, 3.56], "O82": [0.32, 10.47, 10.86], "O84": [3.37, 0.9, 4.36], "Y105": [1.45, 1.42, 2.98]}}]}